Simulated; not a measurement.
{"formula": "CeTe2", "space_group": "P4/nmm", "property": "orbital make-up of the electronic states", "method": {"name": "r²SCAN+rVV10, with Löwdin's projections of the states", "program": "our DFT code", "known_error": "In our tests on 61 crystals, our DFT code and VASP agreed within 0.05 eV on a centre and 1 point on a share nine times in ten, but another choice of orbitals often changes a share by 10 to 60% of itself, and typically moves a centre by 0.1 eV, or by 0.3 for an early metal's d and 0.7 for a metal's p."}, "notes": ["Our DFT code projects the states on free atoms' orbitals, made orthogonal by Löwdin's method, and our own script averages over energy, so counts and shares are approximate.", "A shell's centre is the mean energy of the middle 80% of its filled states, over all its element's atoms, and its marks are the means around their 10% and 90% points. Its count includes its share of the bonds, so a formally empty shell has one too.", "Energies are from the Fermi level, and states are counted down to −12 eV, or −17 for Ce 5d, Te 5s and Te 5p. A shell may have gaps between its marks, so its centre is a mean and needn't be a level. Weight in a distant band can pull a mark far out, and the centre too.", "Densities of states are of both spins, and are converged to about 5%, except beside narrow peaks and in dips. Those at the Fermi level are averaged over about 0.1 eV, so beside a steep edge they take in its tail.", "The rest of the states lies in shells that aren't named, such as most elements' outer s, or in no orbital, as between the atoms. Most metals' empty p shells aren't projected on, so their neighbours' counts and shares take in part of that weight.", "The d shell of Ce is wide enough to take in part of the neighbours' states, so its weight in the filled states and at the Fermi level can be too high.", "These states are calculated without spin–orbit coupling, which would split Ce 4f and Te 5p.", "The remaining notes are on the crystal's structure and ground state.", "r²SCAN leaves the 4f electron of trivalent Ce at the Fermi level, which can make an insulator a metal. A partly filled 4f shell has several states in r²SCAN, and a calculation can end in one that is up to 0.1 eV per atom above the lowest.", "r²SCAN+rVV10 can give a metal moments that are too large, or that the real one lacks, and can choose the wrong order."], "caution": "The crystal's structure or ground state is in some doubt; see the notes after the results.", "values": {"filled_shells": {"Ce 5d": {"electrons_per_atom": 1.9, "centre_eV": null, "lower_mark_eV": null, "upper_mark_eV": -1.8}, "Ce 4f": {"electrons_per_atom": 1.3, "centre_eV": -0.65, "lower_mark_eV": -2.0, "upper_mark_eV": -0.4}, "Te 5s": {"electrons_per_atom": 1.7, "centre_eV": -11.39, "lower_mark_eV": -12.8, "upper_mark_eV": -9.2}, "Te 5p": {"electrons_per_atom": 4.3, "centre_eV": -3.06, "lower_mark_eV": -5.1, "upper_mark_eV": -1.4}}, "states_at_the_fermi_level_per_eV_per_atom": 0.22, "mean_states_per_eV_per_atom_in_ranges_from_the_fermi_level": {"−1.5 to 0 eV": 0.48, "−0.3 to 0 eV": 0.21, "0 to 0.3 eV": 0.3, "0 to 1.5 eV": 2.52}, "shares_at_the_fermi_level_percent": {"Te 5p": 50, "Ce 4f": 34, "Ce 5d": 11, "Te 5s": 2, "the rest": 3}, "states_at_the_fermi_level_per_eV_per_atom_of_its_element": {"Ce 5d": 0.069, "Ce 4f": 0.22, "Te 5s": 0.008, "Te 5p": 0.16}}, "structure": {"origin_choice": 2, "cell": {"a": 4.512, "c": 9.147}, "sites": [["Ce", "2c", 0.25, 0.25, 0.2732], ["Te", "2a", 0.75, 0.25, 0], ["Te", "2c", 0.25, 0.25, 0.6331]], "relaxed_in": "r²SCAN+rVV10", "starting_structure": "a calculated one from the Materials Project"}, "ground_state": {"method": "r²SCAN+rVV10", "program": "our DFT code", "energy_above_hull_meV_per_atom": 6, "magnetic_order": "antiferromagnetic", "kind_of_order_is_decided_in_this_method": false}, "notes_on_the_results": {"notes": ["Part of Ce 5d lies far down, among the s bands, which pull its lower mark down to −10.2 eV, and can pull its centre too, which comes out at −3.61 eV, so neither is given as a value.", "Within 1.5 eV of the Fermi level the density of states, per eV and atom and averaged over about 0.1 eV, is highest (8.02) at +1.40 eV. Within 1.5 eV of the Fermi level it is lowest (0.21) at −0.10 eV.", "The remaining notes are on the crystal's structure and ground state.", "The magnetic order is undecided, since the lowest states are too close to rank with confidence.", "A distortion to a lower symmetry strains the crystal by up to 0.8%, which is averaged out in the structure that is given."]}, "run_times": {"this_property": ["Our DFT code, r²SCAN+rVV10 single point with density of states (12 atoms, 144 k-points, 770-point k-mesh for the density of states, spin-polarised): 5.1 min on 16 vCPUs (AMD EPYC)."]}}